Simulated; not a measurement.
{"formula": "CaSnF6", "space_group": "R-3", "property": "point defect", "of": {"defect": "Nb on Sn's site"}, "method": {"name": "r²SCAN supercell at one k-point, searched from several starting structures in PBEsol, corrected for its size, and set against HSE06's band edges", "program": "VASP 6.6.1, with our DFT code for the band edges and the permittivity, and pydefect 0.10.1 for the correction"}, "notes": ["Charges from +2 to −3 were calculated, in a supercell of 48 atoms whose images lie 10.0 Å apart. There, at one mean-value k-point, away from Γ, VASP relaxed 16 defect structures with PBEsol, and then, with r²SCAN, the best at each charge that the defect held. A relaxation stops, often at its first step in the second functional, once it is predicted to gain under 4 meV more in the first or 8 meV in the second, and that gain is counted. One that runs out of steps may have up to 50 meV left. The size correction (after Kumagai and Oba) uses a static permittivity of 4.6 to 4.9 by axis.", "Each charge's spin was chosen at a k-point that splits degenerate levels, and in PBEsol unless another came close there, so a higher one may be the true one. Only the nearest neighbours are listed, so longer bonds may be left out.", "The remaining notes are on the crystal's structure and ground state.", "The gap of a halide in r²SCAN is typically 25 to 35% too narrow, by our tests."], "caution": "Some of these results are doubtful; see the notes after them.", "values": {"stable_charges": null, "transition_levels": null}, "structure": {"cell": {"a": 5.678, "c": 14.707}, "sites": [["Ca", "3a", 0, 0, 0], ["Sn", "3b", 0, 0, 0.5], ["F", "18f", 0.0237, 0.4214, 0.2442]], "relaxed_in": "r²SCAN", "starting_structure": "a calculated one from the Materials Project"}, "ground_state": {"method": "r²SCAN", "program": "our DFT code", "energy_above_hull_meV_per_atom": 0, "magnetic_order": "none"}, "notes_on_the_results": {"notes": ["The band edges are HSE06's, by our DFT code, 8.1 eV apart. Aligned by the mean electrostatic potential, HSE06's valence-band top lies 1.12 eV below r²SCAN's, and its conduction-band bottom 0.32 eV above r²SCAN's, whose gap is 6.71 eV with the supercell's settings. These values leave out spin–orbit coupling, which hardly changes the ground state's gap. Unless it is said below, a deep level stays put while those edges move, so its depth changes by that edge's shift.", "The defect's levels aren't settled, since at a charge of −2 a run didn't finish or didn't settle, and at a charge of −3 the whole cell rearranged. Started from the same rearrangement, the perfect supercell gains nothing that matters in PBEsol, so the rearrangement is the defect's own, and reaches too far for this cell.", "The study goes on without counting those runs of the defect, so none of the numbers below is settled. That leaves no calculated state at a charge of −3, though one there may be stable. It may lie far lower, so any formation energy below may be far too high, and any charge beyond those that were calculated is a guess. As the Fermi level rises through the gap, the defect's charge goes from +1 to 0, then −2. (+1/0) lies 5.66 eV above the valence-band top and 2.49 eV below the conduction-band bottom. (0/−2) lies 7.47 eV above the valence-band top and 0.67 eV below the conduction-band bottom. It takes more than one electron at once (negative U), and there the charge −1 lies 0.51 eV higher. A missing state could only deepen the donor level.", "At a charge of +1, it has 6 F at 1.94 Å, where Sn had 6 F at 1.97 Å. At a charge of 0, with one unpaired electron and 93% of the atoms' spin on one Nb, it has 6 F at 2.01 Å, where Sn had 6 F at 1.97 Å. At a charge of −2, with one unpaired electron and 93% of the atoms' spin on one Nb, it has 6 F at 2.01 Å, where Sn had 6 F at 1.97 Å.", "Formation energy, not settled: −0.23 eV with the Fermi level in mid-gap (−4.31 eV at the valence-band top and 0.00 eV at the conduction-band bottom), under the conditions of growth that favour the defect most, with chemical potentials, counted from the elements at 0 K, of −3.96 eV for Nb and −0.67 eV for Sn, in equilibrium with solid CaF₂ from the Materials Project, solid CaNbF₇ from our own calculations and solid CaSn₂F₆ from the Materials Project. Where the energy is below zero, the defect would form until it had moved the Fermi level.", "At a charge of 0 the defect can capture a hole from the valence-band top, which frees 5.66 eV. Its luminescence isn't settled, since its levels aren't, so these numbers are only for information. The atoms then move, by 2.6 amu^½ Å in mass-weighted distance, and give 1.50 eV to phonons, so the emission peaks at 4.16 eV. Of that relaxation, 0.62 eV is the correction for the cell's size, mostly for the ions' polarisation beyond it. The motion and its forces are only those within the cell. By the forces that set off that motion, the phonons' mean energy is 70 meV, and so the Huang–Rhys factor is 21. That makes the band 0.77 eV wide at half its height in the cold, and 0.82 eV at 300 K. The two states' parabolas cross 2.9 eV up, which is the classical barrier to capture without light. Any error in HSE06's gap passes into these energies.", "At a charge of −2 and −3 at least one starting structure didn't settle, or rearranged the whole cell, and is left out. Where Nb has a partly filled d or f shell, its levels are less sure, since r²SCAN misplaces such a shell.", "These further numbers aren't settled. A state at a charge of −3 isn't counted, since the whole cell rearranged. If it is counted, then by r²SCAN's own states, at +1, 0, −1, −2 and −3, (−2/−3) lies 0.64 eV below the conduction-band bottom."], "on_the_method": {"known_error": "Twenty donors' levels were 0.15 eV from measured ones on average, but the seven deeper than 0.1 eV were 0.4 off and the worst 1.4; formation energies were 0.5 eV off for Schottky and Frenkel pairs, nearly all in halides, and a like calculation of neutral oxygen vacancies was 0.8 eV off."}}, "run_times": {"this_property": ["Our DFT code, r²SCAN single point (8 atoms, 4×4×4 k-mesh): 5 s on 4 vCPUs (AMD EPYC).", "Our DFT code, HSE06 single point (8 atoms, 50 k-points): 15 s on 16 vCPUs (AMD EPYC).", "Our DFT code, r²SCAN single point with band energies (8 atoms, 5×5×5 k-mesh, bands at 4 k-points): 6 s on 4 vCPUs (AMD EPYC).", "Our DFT code, r²SCAN DFPT Γ-point phonons, permittivity and Born charges with their ground state (8 atoms, 4×4×4 k-mesh, further k-points of its own for the field's response): 10 s on 16 vCPUs (AMD EPYC).", "pydefect, finite-size charge corrections, 21 runs: 2 to 3 s each on 4 vCPUs (AMD EPYC), summing to 52 s.", "Its runs, timed or not, include those on the perfect crystal, and any on an element, but not those behind its hull of competing phases."]}}